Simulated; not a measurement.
{"formula": "Y(CN2)F", "space_group": "P2_1/m", "property": "point defect", "of": {"defect": "Zr on Y's site"}, "method": {"name": "r²SCAN supercell at one k-point, searched from several starting structures in PBEsol, corrected for its size, and set against HSE06's band edges", "program": "VASP 6.6.1, with our DFT code for the band edges and the permittivity, and pydefect 0.10.1 for the correction"}, "notes": ["Charges from +1 to −1 were calculated, in a supercell of 80 atoms whose images lie 10.5 Å apart. There, at one mean-value k-point, away from Γ, VASP relaxed eleven defect structures with PBEsol, and then, with r²SCAN, the best at each charge that the defect held. A relaxation stops, often at its first step in the second functional, once it is predicted to gain under 4 meV more in the first or 8 meV in the second, and that gain is counted. One that runs out of steps may have up to 50 meV left. The size correction (after Kumagai and Oba) uses a static permittivity of 8.2 to 13.9 by axis.", "The remaining notes are on the crystal's structure and ground state.", "The gap in r²SCAN is typically 20 to 30% too narrow, by our tests."], "caution": "Some of these results are doubtful; see the notes after them.", "values": {"host_band_gap_eV": 4.56, "stable_charges": [1, 0, -1], "transition_levels": [{"charges": "+1/0", "above_valence_band_eV": 3.25, "below_conduction_band_eV": 1.3}, {"charges": "0/-1", "above_valence_band_eV": 4.41, "below_conduction_band_eV": 0.15}], "formation_energy_with_fermi_level_at_valence_band_top_eV": {"+1": -0.38, "0": 2.88, "-1": 7.29}, "formation_energy_with_fermi_level_in_mid_gap_eV": 1.9, "growth_for_these_energies": {"chemical_potentials_from_elements_at_0_K_eV": {"Zr": -3.53, "Y": -3.31}, "in_equilibrium_with": ["the phases into which the crystal would decompose, in its place", "elemental C", "solid Y₂(CN₂)₃ (structure by analogy)", "solid YN from the Materials Project", "solid YZr₄N₆ from Alexandria"]}, "unpaired_electrons": {"+1": 0, "0": 1, "-1": 0}, "capture_of_a_carrier": {"charge_before": 0, "captures": "hole", "zero_phonon_line_eV": 3.25, "relaxation_energy_eV": 0.74, "mean_phonon_energy_meV": 88, "huang_rhys_factor": 8.4, "classical_barrier_to_nonradiative_capture_eV": 2.15, "emission_peak_if_radiative_eV": 2.52, "emission_width_at_300_K_eV": 0.62}}, "structure": {"cell": {"a": 5.421, "b": 3.504, "c": 6.452, "beta": 97.38}, "sites": [["Y", "2e", 0.1443, 0.25, 0.2687], ["C", "2e", 0.3517, 0.25, 0.8318], ["N", "2e", 0.1381, 0.25, 0.8803], ["N", "2e", 0.5595, 0.25, 0.7831], ["F", "2e", 0.8346, 0.25, 0.4867]], "relaxed_in": "r²SCAN", "starting_structure": "a calculated one from the Alexandria database"}, "ground_state": {"method": "r²SCAN", "program": "our DFT code", "energy_above_hull_meV_per_atom": 12, "magnetic_order": "none"}, "notes_on_the_results": {"notes": ["Aligned by the mean electrostatic potential, HSE06's valence-band top lies 0.49 eV below r²SCAN's, and its conduction-band bottom 0.32 eV above r²SCAN's, whose gap is 3.75 eV with the supercell's settings. Unless it is said below, a deep level stays put while those edges move, so its depth changes by that edge's shift.", "At a charge of +1, it has 3 F at 2.25 Å and 5 N at 2.26 to 2.37 Å, where Y had 3 F at 2.32 to 2.35 Å and 5 N at 2.43 to 2.50 Å. At a charge of 0, with one unpaired electron and 78% of the atoms' spin on one Zr, it has 3 F at 2.25 to 2.37 Å and 5 N at 2.35 Å, where Y had 3 F at 2.32 to 2.35 Å and 5 N at 2.43 to 2.50 Å. At a charge of −1, it has 3 F at 2.26 to 2.43 Å and 5 N at 2.33 Å, where Y had 3 F at 2.32 to 2.35 Å and 5 N at 2.43 to 2.50 Å.", "By these energies the crystal can't form from F₂ and N₂ at 1000 K and 1 bar (−1.09 eV for F and −1.03 eV for N), so, of the growths that its competing phases allow, the one that needs the least of those gases is taken, whether or not it is the best. These energies put the crystal 12 meV per atom above its competing phases of other formulas, which is within the functional's error, so it is taken as level with them, which narrows the chemical potentials' range or fixes them.", "At a charge of 0 the defect can capture a hole from the valence-band top, which frees 3.25 eV. The atoms then move, by 1.4 amu^½ Å in mass-weighted distance, and give 0.74 eV to phonons, so the emission peaks at 2.52 eV. Of that relaxation, 0.34 eV is the correction for the cell's size, mostly for the ions' polarisation beyond it. The motion and its forces are only those within the cell. By the forces that set off that motion, the phonons' mean energy is 88 meV, and so the Huang–Rhys factor is 8.4. That makes the band 0.60 eV wide at half its height in the cold, and 0.62 eV at 300 K. The two states' parabolas cross 2.2 eV up, which is the classical barrier to capture without light. Any error in HSE06's gap passes into these energies. Stiff modes rule the phonons' mean energy, so the Huang–Rhys factor is a lower bound. This isn't the light of a transition within Zr's own d or f shells, which wasn't calculated. The hole is taken from its band's edge, though by this method it first traps itself in this crystal, by 0.30 eV, which would lower the zero-phonon line by as much. In our tests in GaN, this method's emission peaks were 0.15 to 0.9 eV too low.", "Where Zr has a partly filled d or f shell, its levels are less sure, since r²SCAN misplaces such a shell. At a charge of −1 the extra electrons spread widely from each of the search's usual starting structures that settled in PBEsol, whose conduction band lies too low. So four distorted starting structures were relaxed again at a k-point where that band lies 0.25 eV higher. The lowest structure that kept those electrons localised was relaxed in r²SCAN at the usual k-point, and kept them there too.", "With the Fermi level less than 0.38 eV above the valence-band top its energy is below zero, so it would form until it had pushed the Fermi level back.", "The level (0/−1) lies inside r²SCAN's own conduction band, and would leave the gap if it moved with that edge to HSE06's. Each charge's spin was chosen at a k-point that splits degenerate levels, and in PBEsol unless another came close there, so a higher one may be the true one. Only the nearest neighbours are listed, so longer bonds may be left out. HSE06 often makes so wide a gap too narrow, by a few tenths of an eV or, in the widest, by over 2 eV, so levels may lie further from one edge or both than is given, and one just inside the true gap may be missed. The edges' error also passes into the formation energies of charged states, and of those with a shallow or localised carrier."], "on_the_method": {"known_error": "Twenty donors' levels were 0.15 eV from measured ones on average, but the seven deeper than 0.1 eV were 0.4 off and the worst 1.4; formation energies were 0.5 eV off for Schottky and Frenkel pairs, nearly all in halides, and a like calculation of neutral oxygen vacancies was 0.8 eV off."}}, "run_times": {"this_property": ["Our DFT code, r²SCAN single point (10 atoms, 80 k-points): 6 s on 4 vCPUs (Intel Xeon).", "Our DFT code, HSE06 single point with band energies (10 atoms, 48 k-points, bands at 1 k-point): 19 s on 16 vCPUs (AMD EPYC).", "Our DFT code, r²SCAN single point with band energies (10 atoms, 160 k-points, bands at 4 k-points): 9 s on 4 vCPUs (Intel Xeon).", "Our DFT code, r²SCAN DFPT Γ-point phonons, permittivity and Born charges with their ground state (10 atoms, 80 k-points, further k-points of its own for the field's response): 14 s on 16 vCPUs (AMD EPYC).", "pydefect, finite-size charge corrections, 14 runs: 2 to 4 s each on 4 vCPUs, summing to 37 s.", "Its runs, timed or not, include those on the perfect crystal, and any on an element, but not those behind its hull of competing phases."]}}